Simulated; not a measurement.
{"material": "amorphous Y₀.₆Al₀.₄O₀.₉₁N₀.₃₉ on Si", "family": "amorphous insulators on silicon, germanium and other cubic channels", "design": {"channel": "Si", "host": "Y", "guest": "Al", "share": 0.4, "nitrogen": 0.3}, "what": "band alignment of amorphous Y₀.₆Al₀.₄O₀.₉₁N₀.₃₉ and Si(001), as the mean of 10 stacks", "method": "A stack is periodic, with two abrupt interfaces on Si(001), and has no native oxide, interlayer, hydrogen or fixed charge. The insulator has just enough extra anions to take the electrons of the faces' cut bonds. The insulator was melted and quenched between the faces by the learned potential PET-MAD, with every mass set to 25 u, under restraints that keep the channel whole, its back bonds free of anions, the anions apart and the film unpolarised. Then r²SCAN relaxed it for up to about eight steps at one k-point, with the channel's inner planes held, and lined up the two sides by the potentials at their atoms. The insulator's edges are medians over 6 cells of the glass alone, which PET-MAD quenched and r²SCAN relaxed. They are from PBE0 with 1/ε∞ of exact exchange, in one snapshot of PET-MAD's zero-point and 300 K vibrations. The channel's edges are HSE06's at r²SCAN's lattice, with the valence edge raised as spin–orbit coupling raises r²SCAN's. The code is our DFT code, but for the channel's lattice and spin–orbit shift and the glass's ε∞, which are VASP's. The optical permittivity is from r²SCAN in VASP.", "check_against_measurements": {"summary": "This method failed its check, against internal photoemission from one group on 12 channels and photoemission from seven groups on silicon. Between channels, a change in the insulator's conduction edge over the channel's valence edge was 0.68 eV off (root mean square), where 0.5 was allowed and predicting no change gives 0.70. A change of insulator was 0.69 eV off for electrons, against 0.64, and 0.87 for holes, against 0.92. Without silica, both were about twice as far off as predicting no change. Against internal photoemission, the conduction edges of insulators other than silica lay 0.5 eV too low on silicon, on average, and 0.5 eV too high on germanium. Barriers for holes were 0.7 eV too high on average, and Al₂O₃'s and HfO₂'s on silicon 0.9 to 2.3 eV too high. Nine of the alloy channels weren't compared, SiGe among them. The channel's gap, which the barrier for electrons subtracts, is unchecked, as are the density, the permittivity and the bonds.", "properties": {}}, "caveats": ["The potential feels no long-range field, and it sets where the ions near the interface end up, and so the interface's dipole. Melting eight pairs again in r²SCAN moved their mean barriers by up to 0.7 eV, and the standard errors leave that out.", "A stack has a gap if r²SCAN gives it over 0.3 eV at its one k-point. The others are averaged in, and the mean is unsound if they are the majority.", "By our own rule, a cell is partly crystallised if its cations' strongest Bragg peak is over half a perfect crystal's. Glassy ones have 0.15 to 0.4 of it, and some lie between.", "The hybrid's gaps of these glasses can miss those of real films by about 2 eV either way. Silica's is 9.9 eV against a measured 8.9 (Afanas'ev and Stesmans, 2000)."], "against_photoemission": "This very pair wasn't compared. In the check's Y₂O₃ on Si, the insulator's conduction edge over the channel's valence edge is 0.13 eV below the median of 2 series of measurements (whose values span 0.4 eV), and the barrier for holes is 0.14 eV below the median of 2 series of measurements (whose values span 0.8 eV). Nitrogen moves the valence edge, and this design may miss by another amount.", "percent_of_stacks_with_a_gap": 60.0, "channel_gap_ev": 1.117, "values": {"electron_barrier_ev": 1.433, "hole_barrier_ev": 1.738, "insulator_gap_ev": 4.288, "density_g_cm3": 4.346, "optical_permittivity": 4.072}, "standard_errors_of_sampling": {"electron_barrier_ev": 0.178, "hole_barrier_ev": 0.118, "insulator_gap_ev": 0.155, "density_g_cm3": 0.029, "optical_permittivity": 0.019}, "standard_deviation_between_stacks_ev": 0.351, "with_the_glass_edges_from": {"r2scan": {"electron_barrier_ev": 1.037, "hole_barrier_ev": 0.878}, "hse06": {"electron_barrier_ev": 1.224, "hole_barrier_ev": 1.45}, "dielectric_dependent_pbe0_at_rest": {"electron_barrier_ev": 1.549, "hole_barrier_ev": 1.828}}, "partly_crystallised_but_counted_with_the_rest": {"stacks": "0 of 10", "cells_of_the_glass": "0 of 6"}, "definitions": "The barrier for holes is the channel's valence edge less the insulator's, and that for electrons is the insulator's conduction edge less the channel's. By our own rule, the glass's valence edge passes over one filled level for every 20 anions, which in oxides usually puts it 0.2 to 0.7 eV under the highest, and with nitrogen can put it further. Its conduction edge passes over up to as many empty levels that are spread over fewer than ten atoms.", "run_times": ["r²SCAN and HSE06 on the channel's crystal in our DFT code (8 atoms): 26 s on 16 vCPUs (Intel Xeon).", "melt, quench and vibrations of the glass with PET-MAD, 6 runs (115 atoms): 888 to 2,512 s each on 4 vCPUs (AMD EPYC, Intel Xeon).", "r²SCAN relaxation of the glass in our DFT code, 6 runs (115 atoms): 103 to 400 s each on 16 vCPUs (AMD EPYC, Intel Xeon).", "levels of the glass in our DFT code, once with HSE06 and twice with dielectric-dependent PBE0, 6 runs (115 atoms): 204 to 385 s each on 16 vCPUs (AMD EPYC, Intel Xeon).", "melt and quench of the insulator on the channel with PET-MAD, 10 runs (224 atoms): 1,008 to 1,258 s each on 16 vCPUs (AMD EPYC).", "r²SCAN relaxation of the stack in our DFT code, 10 runs (224 atoms): 82 to 234 s each on 16 vCPUs (AMD EPYC, Intel Xeon)."]}